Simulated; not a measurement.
{"property": "core-level binding energies and their shifts (XPS)", "surface": "bare Rh(111)", "species": "InCl3 (indium trichloride), after a reaction on the surface. It is split into ClIn (bonded to the surface's Rh) and 2 × Cl (bonded to the surface's Rh). Within the adsorbate 2 In–Cl bonds opened.", "structure_from": "r²SCAN+rVV10 in our DFT code relaxed it, after a search with a learned potential. That search was for the whole adsorbate and met this product on the way, so other products may lie lower, and the barrier to it wasn't calculated. In that functional it lies at -4.11 eV from the clean slab and the free adsorbate.", "series": ["Core levels of the products of the adsorption of the compounds MCl3 on bare Rh(111), changing the central atom M", "Core levels of the products of the adsorption of InCl3 on the close-packed faces of bare metals, changing the metal"], "slab": "The slab was cut from the bulk crystal, with 4 atomic layers. The lowest 2 are held at the bulk's places. Here its cell has 64 Rh, In and 3 Cl in all, on 0.99 nm², which makes 1.01 of the added species per nm².", "definition": "A binding energy is the energy that takes one electron out of that atom's core shell, with the other electrons relaxed and the nuclei held, as in the main line of an X-ray photoelectron spectrum (XPS). It counts from the Fermi level. For a shift from a gas, the clean face's work function is added. A shift is this line less the other, so that a positive one is a higher binding energy. Its initial-state part is the change in the depth of the shell's Kohn–Sham level without a hole, and its final-state part is the rest, which is negative where the hole is better screened. Satellites, multiplets and vibrations are left out.", "method": "Plane-wave PAW DFT in VASP 6.6.1, in r²SCAN, RPBE and PBEsol, all on that one structure, with a cutoff of 450 eV, real-space projectors, Gaussian smearing of 0.15 eV, a Γ-centred 3×3 mesh, and the Coulomb kernel cut off across the vacuum. The PAW files are Rh, In_d and Cl_GW. Each energy is the difference of two self-consistent total energies, with and without the hole (ΔSCF). The hole is spherical and has no spin, and the rest of the core is frozen. The runs have no spin. The electron goes to the Fermi level. Our own classical correction, for a charge and its mirror image with the calculated dipole, takes out the repulsion of the hole's periodic images. Charges are Bader's, from critic2, and count the hole's own. They're only a rough guide to a shift, since a hole makes its atom's basin swell, and the border between two atoms of one element moves easily. So a species' gain of Bader electrons overstates what the hole draws from the slab, most of all where its atom is bonded to the surface. A bond here is a distance within about 0.4 Å of the sum of two covalent radii.", "scale": "The calculation gives only differences, so each functional is made to match one measured line of each element, which no shift depends on: In 3d5/2 at 443.9 eV from the Fermi level in indium (as given by the X-Ray Data Booklet); Cl 2p3/2 at 207.39 eV in HCl gas (as given by Beach, 1985); Rh 3d5/2 at 307.2 eV from the Fermi level in rhodium (as given by the X-Ray Data Booklet).", "known_errors": "Our lab check was on faces of metals, clean and with atoms or small molecules. r²SCAN missed 19 measured shifts of the substrate's own top atoms by 0.07 eV on average, or 20% of their mean size (RPBE by 0.06 eV and PBEsol by 0.06 eV), and by 0.1 at most, and had the right sign in 15 of the 15 of 0.2 eV or more. It missed 34 binding energies by 0.20 eV on average, or 0.05% (RPBE by 0.26 eV and PBEsol by 0.27 eV), and by 0.7 at most. In a change of those from one species or surface to another it missed by 0.29 eV, or 23% of the changes' mean size. That met our own marks. It had no case like this one, with such a species on this sort of substrate, so these values' errors may be larger. The scale of In is set in a metallic crystal, and carries over to other materials less well. On such scales r²SCAN's binding energies of gases were off from measurements by -0.1 to +0.1 eV for Sn, -1.2 to -0.3 eV for Ti, -1.1 to -0.3 eV for Cr, +0.3 to +0.4 eV for Fe and +0.2 to +0.9 eV for Co (at most 0.3%), and no other element was tested. A distance between such a line and another element's has that error too, and shifts between like compounds should be surer. On the molecules by which we chose the PAW files, r²SCAN's shifts differed on average from those of all-electron PySCF, whose whole core relaxes, by 0.04 eV for In (2%; 3 molecules; 0.08 eV in the final-state part alone) and 0.09 eV for Cl (3%; 7 molecules; 0.03 eV in the final-state part alone). No all-electron calculation has tested the frozen core of Rh. In tests on Al, Cu or Ru, a line moved by 0.02 eV on average and 0.07 at most with the holes twice as far apart, at the same coverage (6 holes, in PBEsol); by 0.01 eV on average and 0.02 at most with a finer k-mesh (6 holes, in PBEsol); by 0.04 eV on average and 0.14 at most with a cutoff of 600 eV and exact projectors (6 holes, in r²SCAN). At the top of a tall species the holes' distance moved one by 0.11 eV. No thicker slab of a metal was tested. No shift of a surface species from a free molecule was checked against measurements, and such a one also has the error of the face's vacuum level. The lines are for this coverage, and include the field of the species in the other cells. In three PBEsol tests outside metals, a quarter of the coverage moved a line by 0.14 to 0.37 eV, or 14 to 27% of the species' change to the vacuum level. A line also depends on its structure: bonds 0.02 Å shorter moved one molecule's Hf 4f by 0.22 eV.", "substrate": {"about": "Its own lines are of a hole in a supercell of 64 atoms of the bulk crystal, at the slab's calculated lattice. The scales' crystals have lattices of their own, so even a pure metal's line can differ a little from the one that sets its scale.", "binding_energy_eV": {"Rh 3d5/2": {"r²SCAN": 307.22, "RPBE": 307.22, "PBEsol": 307.22}}, "clean_face's_work_function_eV": {"r²SCAN": 5.14, "RPBE": 4.97, "PBEsol": 5.29}, "work_function_with_the_species_in_r²SCAN_eV": 5.57}, "lines": [{"line": "In 3d5/2", "atom": "In1", "which_is": "In in ClIn, bonded to Cl, and to 3 Rh of the surface", "atoms_like_it_with_itself": 1, "bond_lengths_ang": {"Cl": [2.31], "surface Rh": [2.66, 2.66, 2.67]}, "height_over_the_clean_face's_outermost_heavy_atom_ang": 2.2, "binding_energy_eV": {"r²SCAN": 443.86, "RPBE": 443.88, "PBEsol": 443.88}, "shifts": [{"from": "free InCl3's In bonded to 3 Cl", "eV": {"r²SCAN": -4.3, "RPBE": -4.2, "PBEsol": -3.99}, "initial-state_part_in_r²SCAN_eV": -1.1, "final-state_part_in_r²SCAN_eV": -3.2}], "in_r²SCAN": {"bader_charge_without_and_with_the_hole_e": [0.94, 0.97], "species'_gain_of_bader_electrons_with_the_hole": 0.96, "correction_for_the_hole's_images_already_included_eV": 0.0}}, {"line": "Cl 2p3/2", "atom": "Cl2", "which_is": "Cl, bonded to 3 Rh of the surface", "atoms_like_it_with_itself": 2, "bond_lengths_ang": {"surface Rh": [2.41, 2.42, 2.43]}, "height_over_the_clean_face's_outermost_heavy_atom_ang": 1.9, "binding_energy_eV": {"r²SCAN": 198.63, "RPBE": 198.71, "PBEsol": 198.77}, "shifts": [{"from": "free InCl3's Cl bonded to In", "eV": {"r²SCAN": -2.16, "RPBE": -2.15, "PBEsol": -1.9}, "initial-state_part_in_r²SCAN_eV": 1.07, "final-state_part_in_r²SCAN_eV": -3.23}], "in_r²SCAN": {"bader_charge_without_and_with_the_hole_e": [-0.39, -0.01], "species'_gain_of_bader_electrons_with_the_hole": 0.66, "correction_for_the_hole's_images_already_included_eV": 0.0}}, {"line": "Cl 2p3/2", "atom": "Cl3", "which_is": "Cl in ClIn, bonded to In", "atoms_like_it_with_itself": 1, "bond_lengths_ang": {"In": [2.31]}, "height_over_the_clean_face's_outermost_heavy_atom_ang": 4.5, "doubt": "The hole draws much of an electron from the slab, although it lies over 4 Å above the surface. That state may be weak in a spectrum, whose main line would then lie higher.", "binding_energy_eV": {"r²SCAN": 197.96, "RPBE": 198.05, "PBEsol": 198.0}, "shifts": [{"from": "free InCl3's Cl bonded to In", "eV": {"r²SCAN": -2.83, "RPBE": -2.82, "PBEsol": -2.67}, "initial-state_part_in_r²SCAN_eV": -0.68, "final-state_part_in_r²SCAN_eV": -2.15}], "in_r²SCAN": {"bader_charge_without_and_with_the_hole_e": [-0.55, 0.04], "species'_gain_of_bader_electrons_with_the_hole": 0.83, "correction_for_the_hole's_images_already_included_eV": -0.16}}, {"line": "Rh 3d5/2", "atom": "Rh4", "which_is": "surface Rh bonded to 9 Rh, and to Cl of the species", "atoms_like_it_with_itself": 6, "bond_lengths_ang": {"Rh": "2.62 to 2.75", "species Cl": [2.42]}, "height_over_the_clean_face's_outermost_heavy_atom_ang": 0.0, "binding_energy_eV": {"r²SCAN": 306.9, "RPBE": 306.9, "PBEsol": 306.9}, "shifts": [{"from": "the substrate's own line", "eV": {"r²SCAN": -0.32, "RPBE": -0.32, "PBEsol": -0.31}, "initial-state_part_in_r²SCAN_eV": -0.37, "final-state_part_in_r²SCAN_eV": 0.05}], "in_r²SCAN": {"bader_charge_without_and_with_the_hole_e": [0.07, -0.05], "range_of_the_like_atoms'_initial-state_shifts_from_this_one_eV": [-0.08, 0.02], "correction_for_the_hole's_images_already_included_eV": 0.0}}, {"line": "Rh 3d5/2", "atom": "Rh5", "which_is": "surface Rh bonded to 9 Rh, and to In of the species", "atoms_like_it_with_itself": 3, "bond_lengths_ang": {"Rh": "2.61 to 2.74", "species In": [2.66]}, "height_over_the_clean_face's_outermost_heavy_atom_ang": 0.0, "binding_energy_eV": {"r²SCAN": 306.83, "RPBE": 306.82, "PBEsol": 306.81}, "shifts": [{"from": "the substrate's own line", "eV": {"r²SCAN": -0.39, "RPBE": -0.4, "PBEsol": -0.4}, "initial-state_part_in_r²SCAN_eV": -0.49, "final-state_part_in_r²SCAN_eV": 0.1}], "in_r²SCAN": {"bader_charge_without_and_with_the_hole_e": [-0.17, -0.26], "range_of_the_like_atoms'_initial-state_shifts_from_this_one_eV": [-0.09, 0.01], "correction_for_the_hole's_images_already_included_eV": 0.0}}], "agreement_of_the_functionals": {"shifts_whose_sign_they_agree_on": 5, "shifts_whose_sign_they_disagree_on": 0, "their_mean_span": "0.15 eV, or 8% of the shifts' mean size"}, "clean_face's_top_atoms'_binding_energies_in_r²SCAN_eV": ["Rh bonded to 9 Rh, 0.0 Å deep: 306.79", "Rh bonded to 12 Rh, 2.2 Å deep: 307.41"], "structure": {"about": "In Å, with z along the outward normal. The atoms with lines are numbered, and the rest of the species and the slab's nearest atoms follow.", "cell_ang": [[10.714, 0.0, 0.0], [-5.357, 9.279, 0.0], [0.0, 0.0, 21.0]], "atoms": ["In1 0.00 0.00 0.00", "Cl2 -0.03 4.68 -0.30", "Cl3 -0.05 0.15 2.31", "Rh4 1.35 5.44 -2.13", "Rh5 -0.03 -1.58 -2.14", "Cl -4.07 2.34 -0.30", "Rh -1.40 5.45 -2.13", "Rh -5.43 3.13 -2.12", "Rh -2.70 3.11 -2.14", "Rh -0.01 3.07 -2.11", "Rh -4.04 0.74 -2.12", "Rh 1.30 -3.83 -2.17", "Rh 2.64 6.19 -4.29", "Rh -1.36 -3.85 -2.17", "Rh 2.66 7.73 -2.15", "Rh -0.02 -3.08 -4.33", "Rh 1.35 0.79 -2.15", "Rh -1.38 0.77 -2.15", "Rh -1.36 -0.76 -4.32", "Rh 2.65 -1.53 -2.15", "Rh 1.32 -0.77 -4.32", "Rh 1.31 3.87 -4.32", "Rh -0.02 6.19 -4.32", "Rh 2.67 3.08 -2.17", "Rh -0.03 7.77 -2.17"]}, "run_times": ["the ground state of a slab in VASP, in PBEsol and then RPBE and then r²SCAN (68 atoms): 1,536 s on 16 vCPUs (Intel Xeon).", "a core hole of a slab in VASP, in PBEsol and then RPBE and then r²SCAN, 5 runs (68 atoms): 1,693 to 3,407 s each on 16 vCPUs (AMD EPYC, Intel Xeon)."]}